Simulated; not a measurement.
{"subject": "A step of wet etching: the Ta–N bond of TaO(OH)₂–NHTaO(OH)₂, attacked in water by HF, with 3 further water molecules", "context": "The cluster is a free molecule that stands for one site of the oxidised surface of a nitride of Ta, with no lattice to hold it. A metal starts with at most four neighbours here, fewer than it has in many solids, and so may react far more easily than its film. Its levels include its uptake of water, which is taken to be fast, so they aren't like for like with a nonmetal's. It can take up only the case's own few waters, which it shares with any second metal, so it may still have too few. The etchant is met in dilute HF. Clusters and etchants are crossed systematically, so this needn't be a workable etch, and one step's rate isn't a film's etch rate.", "cluster_smiles": "[O]=[Ta]([OH])([OH])[NH:2][Ta:1](=[O])([OH])[OH]", "etchant_smiles": "[FH:3]", "numbered_atoms": "1 is the centre, 2 leaves it, and 3 or an atom like it attacks. Protons on N, O, S and halogens are free to move, so the names are of the starting forms.", "total_charge": 0, "method": {"search": "A learned potential (OrbMol-v2), with a correction for the solvent that we fitted to DFT, searched at random for the complexes, intermediates and saddles, with protons passing directly or by way of the other molecules. It kept only paths on which the named etchant breaks the named bond, though a water may bind the centre too, and which leave the cluster's other bonds whole. So an attack by another of the molecules, on another bond or on a capping group may be faster. It also left out structures with a further bridge to a metal, which can be much lower. Most of that search ran on a quicker network that we taught to copy the potential, which then refined the lowest. A second search tried more of the waters on each metal, and other ways of sharing them and their protons, at the minima and saddles of the likelier paths, and a third did so again at those that then seemed to decide the barrier. DFT converged those that seemed clearly lower, and ωB97M-V chose among them. B3LYP-D4 binds each of a metal's ligands about 10 kJ/mol more weakly than ωB97M-V. That, and its liking for H₃O⁺, were then allowed for in choosing those forms, the paths and the side wells. All structures are closed shells, so no path by way of radicals, or of the solid's own electrons and holes, was searched.", "structures_and_vibrations": "B3LYP-D4 in PySCF, in a C-PCM continuum of water with SMD's radii (but at least 2 Å for metals), then converged the lowest candidates, followed each saddle downhill to both its ends by relaxations in short steps, and gave the vibrations, by differences of its forces. Its basis is def2-SVP on H to F, and def2-TZVP on heavier atoms without the main groups' f functions, with diffuse functions on N, chalcogens and halogens. Every structure, vibration and energy here is from DFT or beyond. ", "energies": "Final energies are single points by PySCF, in the def2-TZVPD basis with density fitting, in SMD's continuum of water at 25 °C, with SMD18's radii for Br and I and at least 2 Å for each metal. Elements past Kr have def2's scalar-relativistic core potentials, and there is no other relativity, no spin–orbit coupling and no counterpoise correction. The second continuum is C-PCM, with 1.2 times the van der Waals radii (1.32 Å for H, and at least 2.4 Å for metals) and no surface tensions. The values in a vacuum are on the same structures. There most ions with two or more negative charges don't bind their last electrons, which only the basis holds in. CCSD(T) is a composite estimate of its basis limit in a vacuum, with ωB97M-V's solvation energy added: Hartree–Fock in quadruple zeta, MP2's correlation extrapolated from triple and quadruple zeta (both by PySCF), and Psi4's DLPNO-CCSD(T) less its local MP2 in triple zeta, with its normal cut-offs, but for a tight one on pairs and looser ones on triples. The bases are jun-cc-pV(n+d)Z for H, B to F and Al to Cl, cc-pwCVnZ for the d block, and aug-cc-pwCVnZ less its highest diffuse shell for the heavier p block, with core potentials from Cu on. The d block's outer cores and the heavier p block's d shells are correlated, and other cores are frozen. On 14 small reactions of ours, the local approximation was 0.014 eV (0.6% of their mean size) from canonical CCSD(T) on average, and at most 0.04 eV (3%), and bound every complex a little too weakly.", "charges_and_bond_orders": "Charges, Wiberg's bond orders (both in intrinsic atomic orbitals) and frontier levels are ωB97M-V's in SMD. Atoms are numbered by their lines in that point's own structure, and angles are in degrees.", "free_energies": "A free energy adds to each method's energy the zero-point and thermal terms of a rigid rotor and harmonic oscillator, with Grimme's free-rotor entropy for soft modes, at 1 mol/L. Each state is the lowest arrangement that was found for it, with no symmetry number or entropy of conformers, so values are for one bond. Changes of conformer and of hydrogen bonds, the moves of protons away from an intermediate's centre or within the reactants' and products' complexes, and a metal's uptake of water are all taken to be fast.", "barriers_and_rates": "The barrier is the largest rise in free energy along the path, from the separate reactants, their complex, or any intermediate that is reached before that rise's top. B3LYP-D4, with estimated thermal terms, judges which minima off the path are so reached. But where such a minimum seemed deep enough to raise the barrier, and its way in lay within about 30 kJ/mol of that top, ωB97M-V at 25 °C settles it for all methods. Every method's barrier is along the path that is lowest by ωB97M-V, which needn't be its own lowest. Rates are Eyring's, with no tunnelling or recrossing. The continuum is that of pure water at 25 °C at every temperature, which is a rough stand-in for a hot or concentrated bath, and its own entropy is counted in the energy. Bringing molecules together costs a gas's entropy here, so a barrier from the separate reactants probably grows too fast with temperature, by roughly 15 kJ/mol in 100 K, and these rates give no reliable activation energy."}, "known_errors": "These calculations missed their check against measurements, in every method. On 31 measured rates of molecules in water, ωB97M-V's barriers are 13 kJ/mol (17%) off on average, which is over a hundredfold in rate. It orders 49 of 53 clearly different pairs of molecules' rates rightly, but its differences are about as far off as the measured ones are large. Against 19 etch rates of Si, Ge and their compounds, each taken as one site's barrier, it's 27 kJ/mol (30%) off, and orders only 16 of 21 clear pairs rightly, so it doesn't predict selectivities. Its 22 activation energies are 30 kJ/mol (51%) too low on average. No molecule tested an oxidation, fluoride's attack on Si, or any bond of Si or Ge but Si–O, and nothing tested HfO₂, ZrO₂, a low-k film or any III–V compound but AlN. For metals, ωB97M-V's barriers are 15 kJ/mol (29%) too low on average for eight exchanges on dissolved Al and Ga. Against nine etch rates of metals' oxides they are 44 (54%) too low, and order only 8 of 14 clear pairs rightly. In our own tests, three new searches in place of the one, with an earlier and less thorough way of following them up, moved 102 barriers by 4 kJ/mol (6%) on average, 13 of them by over 10, and by at most 26. Converging and vibrating the structures again in a triple-zeta basis on every atom moved 21 smaller cases' barriers by 1.2 kJ/mol (1.4%) on average, and by at most 4. The forces leave out the grid's response. Adding it, on a finer grid, moved 34 structures' free energies by 0.3 kJ/mol on average (0.4% of a typical barrier), and by at most 3.", "separate_reactants": {"about": "The zero of every level is the cluster alone at 1 mol/L, and the etchant together with its waters at 1 mol/L, each in the continuum. Its metal has taken up no more water there, so the other levels include any that it then binds.", "cluster": {"centre": "Ta6", "centre's_charge": 1.95, "centre's_neighbours": [{"atoms": "Ta6–N5", "group": "NH(Ta), which leaves", "length_ang": 2.019, "bond_order": 0.9, "charge": -1.04, "hydrogen_bonds_accepted": 0}, {"atoms": "Ta6–O7", "group": "O", "length_ang": 1.756, "bond_order": 1.75, "charge": -0.79, "hydrogen_bonds_accepted": 0, "angle_from_the_leaving_atom": 105}, {"atoms": "Ta6–O8", "group": "OH", "length_ang": 1.929, "bond_order": 0.9, "charge": -0.82, "hydrogen_bonds_accepted": 0, "angle_from_the_leaving_atom": 110}, {"atoms": "Ta6–O9", "group": "OH", "length_ang": 1.929, "bond_order": 0.9, "charge": -0.82, "hydrogen_bonds_accepted": 0, "angle_from_the_leaving_atom": 110}], "highest_filled_eV": -10.154, "lowest_empty_eV": 0.555, "imaginary_modes_counted_as_real_per_cm": ["8i"]}, "etchant_with_its_waters": {"molecules": "HF + 3 H₂O", "highest_filled_eV": -11.694}}, "mechanism": "binding first: the metal takes a new group, beside its waters or in place of one, and the bond breaks afterwards", "lowest_path_found": [{"point": "the reactants' complex", "molecules": "Ta₂H₁₂NO₉⁺ + F⁻", "free_energy_at_25_C_kJ_per_mol": {"ωB97M-V": -104.9, "PBE0-D3(BJ)": -84.9, "r²SCAN-D4": -103.9, "LC-ωPBE-D3(BJ)": -113.1, "ωB97M-V in C-PCM": -119.5}, "energy_without_thermal_terms_by_ωB97M-V_kJ_per_mol": -184.4, "centre": "Ta6", "centre's_charge": 1.94, "centre's_neighbours": [{"atoms": "Ta6–N5", "group": "NH₂(Ta), which leaves", "length_ang": 2.17, "bond_order": 0.56, "charge": -0.96, "hydrogen_bonds_accepted": 0}, {"atoms": "Ta6–O7", "group": "O", "length_ang": 1.752, "bond_order": 1.79, "charge": -0.76, "hydrogen_bonds_accepted": 0, "angle_from_the_leaving_atom": 111}, {"atoms": "Ta6–O8", "group": "OH", "length_ang": 1.944, "bond_order": 0.88, "charge": -0.83, "hydrogen_bonds_accepted": 0, "angle_from_the_leaving_atom": 132}, {"atoms": "Ta6–O9", "group": "OH₂", "length_ang": 2.18, "bond_order": 0.4, "charge": -0.72, "hydrogen_bonds_accepted": 0, "angle_from_the_leaving_atom": 80}, {"atoms": "Ta6–O11", "group": "OH", "length_ang": 1.96, "bond_order": 0.82, "charge": -0.81, "hydrogen_bonds_accepted": 1, "angle_from_the_leaving_atom": 85}]}, {"point": "saddle 1", "what": "Between the two ends of its descents, Ta6–F10 forms and H23 moves from F10 to O12.", "unstable_mode_per_cm": "82i", "that_mode_mostly_changes": ["Ta6–F10"], "free_energy_at_25_C_kJ_per_mol": {"ωB97M-V": -93.2, "PBE0-D3(BJ)": -71.6, "r²SCAN-D4": -92.0, "LC-ωPBE-D3(BJ)": -99.4, "ωB97M-V in C-PCM": -116.9}, "energy_without_thermal_terms_by_ωB97M-V_kJ_per_mol": -165.7, "centre": "Ta6", "centre's_charge": 1.9, "centre's_neighbours": [{"atoms": "Ta6–N5", "group": "NH₂(Ta), which leaves", "length_ang": 2.254, "bond_order": 0.44, "charge": -0.96, "hydrogen_bonds_accepted": 0}, {"atoms": "Ta6–O7", "group": "O", "length_ang": 1.763, "bond_order": 1.73, "charge": -0.8, "hydrogen_bonds_accepted": 0, "angle_from_the_leaving_atom": 99}, {"atoms": "Ta6–O8", "group": "OH", "length_ang": 1.968, "bond_order": 0.83, "charge": -0.84, "hydrogen_bonds_accepted": 0, "angle_from_the_leaving_atom": 159}, {"atoms": "Ta6–O9", "group": "OH", "length_ang": 2.042, "bond_order": 0.61, "charge": -0.85, "hydrogen_bonds_accepted": 1, "angle_from_the_leaving_atom": 76}, {"atoms": "Ta6–F10", "group": "FH", "length_ang": 2.94, "bond_order": 0.06, "charge": -0.58, "hydrogen_bonds_accepted": 0, "angle_from_the_leaving_atom": 94}, {"atoms": "Ta6–O11", "group": "OH", "length_ang": 1.957, "bond_order": 0.84, "charge": -0.84, "hydrogen_bonds_accepted": 0, "angle_from_the_leaving_atom": 84}], "other_changing_bonds": [{"atoms": "F10–H23", "length_ang": 1.031, "bond_order": 0.52}, {"atoms": "O12–H23", "length_ang": 1.353, "bond_order": 0.3}], "other_imaginary_modes_counted_as_real_per_cm": ["87i"]}, {"point": "intermediate 1", "what": "an intermediate with the bond whole, and a new group other than water on the metal", "molecules": "Ta₂H₁₂NO₉F", "free_energy_at_25_C_kJ_per_mol": {"ωB97M-V": -159.5, "PBE0-D3(BJ)": -126.7, "r²SCAN-D4": -152.8, "LC-ωPBE-D3(BJ)": -167.6, "ωB97M-V in C-PCM": -206.4}, "energy_without_thermal_terms_by_ωB97M-V_kJ_per_mol": -230.7, "centre": "Ta6", "centre's_charge": 2.01, "centre's_neighbours": [{"atoms": "Ta6–N5", "group": "NH₂(Ta), which leaves", "length_ang": 2.28, "bond_order": 0.41, "charge": -0.97, "hydrogen_bonds_accepted": 0}, {"atoms": "Ta6–O7", "group": "OH", "length_ang": 1.916, "bond_order": 0.97, "charge": -0.81, "hydrogen_bonds_accepted": 0, "angle_from_the_leaving_atom": 82}, {"atoms": "Ta6–O8", "group": "OH", "length_ang": 2.017, "bond_order": 0.68, "charge": -0.83, "hydrogen_bonds_accepted": 1, "angle_from_the_leaving_atom": 87}, {"atoms": "Ta6–O9", "group": "OH", "length_ang": 1.951, "bond_order": 0.88, "charge": -0.82, "hydrogen_bonds_accepted": 0, "angle_from_the_leaving_atom": 90}, {"atoms": "Ta6–F10", "group": "F", "length_ang": 1.987, "bond_order": 0.59, "charge": -0.6, "hydrogen_bonds_accepted": 0, "angle_from_the_leaving_atom": 82}, {"atoms": "Ta6–O11", "group": "OH", "length_ang": 1.957, "bond_order": 0.86, "charge": -0.82, "hydrogen_bonds_accepted": 0, "angle_from_the_leaving_atom": 177}]}, {"point": "saddle 2", "what": "Between the two ends of its descents, Ta6–N5 breaks and H15 moves from O8 to O4.", "unstable_mode_per_cm": "41i", "that_mode_mostly_changes": ["N5–Ta6"], "free_energy_at_25_C_kJ_per_mol": {"ωB97M-V": -107.8, "PBE0-D3(BJ)": -80.6, "r²SCAN-D4": -105.6, "LC-ωPBE-D3(BJ)": -109.8, "ωB97M-V in C-PCM": -137.1}, "energy_without_thermal_terms_by_ωB97M-V_kJ_per_mol": -180.4, "centre": "Ta6", "centre's_charge": 1.96, "centre's_neighbours": [{"atoms": "Ta6–N5", "group": "NH₂(Ta), which leaves", "length_ang": 3.157, "bond_order": 0.05, "charge": -0.88, "hydrogen_bonds_accepted": 0}, {"atoms": "Ta6–O7", "group": "OH", "length_ang": 1.97, "bond_order": 0.8, "charge": -0.86, "hydrogen_bonds_accepted": 0, "angle_from_the_leaving_atom": 67}, {"atoms": "Ta6–O8", "group": "OH", "length_ang": 2.059, "bond_order": 0.59, "charge": -0.84, "hydrogen_bonds_accepted": 1, "angle_from_the_leaving_atom": 80}, {"atoms": "Ta6–O9", "group": "OH", "length_ang": 2.004, "bond_order": 0.7, "charge": -0.85, "hydrogen_bonds_accepted": 1, "angle_from_the_leaving_atom": 84}, {"atoms": "Ta6–F10", "group": "F", "length_ang": 1.979, "bond_order": 0.6, "charge": -0.6, "hydrogen_bonds_accepted": 0, "angle_from_the_leaving_atom": 74}, {"atoms": "Ta6–O11", "group": "O", "length_ang": 1.762, "bond_order": 1.71, "charge": -0.81, "hydrogen_bonds_accepted": 0, "angle_from_the_leaving_atom": 172}], "other_changing_bonds": [{"atoms": "O4–H15", "length_ang": 1.047, "bond_order": 0.61}, {"atoms": "O8–H15", "length_ang": 1.464, "bond_order": 0.22}]}, {"point": "the products' complex", "molecules": "TaH₉NO₅⁺ + TaH₃O₄F⁻", "free_energy_at_25_C_kJ_per_mol": {"ωB97M-V": -198.6, "PBE0-D3(BJ)": -175.3, "r²SCAN-D4": -199.1, "LC-ωPBE-D3(BJ)": -205.9, "ωB97M-V in C-PCM": -237.4}, "energy_without_thermal_terms_by_ωB97M-V_kJ_per_mol": -269.8, "centre": "Ta6", "centre's_charge": 2.02, "centre's_neighbours": [{"atoms": "Ta6–N5", "group": "NH₃(Ta), which leaves", "length_ang": 6.105, "bond_order": 0, "charge": -0.8, "hydrogen_bonds_accepted": 0}, {"atoms": "Ta6–O8", "group": "OH", "length_ang": 1.973, "bond_order": 0.78, "charge": -0.82, "hydrogen_bonds_accepted": 1}, {"atoms": "Ta6–O9", "group": "O", "length_ang": 1.787, "bond_order": 1.53, "charge": -0.82, "hydrogen_bonds_accepted": 1}, {"atoms": "Ta6–F10", "group": "F", "length_ang": 1.976, "bond_order": 0.61, "charge": -0.59, "hydrogen_bonds_accepted": 0}, {"atoms": "Ta6–O11", "group": "OH", "length_ang": 1.971, "bond_order": 0.8, "charge": -0.87, "hydrogen_bonds_accepted": 0}, {"atoms": "Ta6–O13", "group": "OH", "length_ang": 2.013, "bond_order": 0.67, "charge": -0.85, "hydrogen_bonds_accepted": 1}]}], "barrier": {"at_25_C_kJ_per_mol": {"ωB97M-V": 51.6, "PBE0-D3(BJ)": 46.0, "r²SCAN-D4": 47.2, "LC-ωPBE-D3(BJ)": 57.8, "ωB97M-V in C-PCM": 69.3}, "range_over_the_methods_kJ_per_mol": 23.3, "that_range_as_percent_of_ωB97M-V's_barrier": 45, "by_ωB97M-V_it_runs": "from intermediate 1 to saddle 2", "its_parts_by_ωB97M-V_kJ_per_mol": {"energy_in_a_vacuum": 126.4, "the_continuum": -76.1, "zero_point_energy": 2.2, "thermal_enthalpy": -1.1, "minus_T_times_entropy": 0.3}, "the_same_rise_by_the_structures'_B3LYP-D4_kJ_per_mol": 42.9}, "rates": [{"celsius": 25, "barrier_by_ωB97M-V_kJ_per_mol": 51.6, "log10_of_the_rate_per_second_with_1_mol_per_L_of_etchant": {"ωB97M-V": 3.7, "PBE0-D3(BJ)": 4.7, "r²SCAN-D4": 4.5, "LC-ωPBE-D3(BJ)": 2.7, "ωB97M-V in C-PCM": 0.6}}, {"celsius": 80, "barrier_by_ωB97M-V_kJ_per_mol": 51.9, "log10_of_the_rate_per_second_with_1_mol_per_L_of_etchant": {"ωB97M-V": 5.2, "PBE0-D3(BJ)": 6.0, "r²SCAN-D4": 5.8, "LC-ωPBE-D3(BJ)": 4.3, "ωB97M-V in C-PCM": 2.6}}], "net_reaction": {"about": "That bond's reaction with the neutral reagent, between separate molecules in the continuum with no explicit water, each at 1 mol/L but for water, which is pure. Against eight measured equilibria, ωB97M-V's net reactions are 28 kJ/mol (109%) too favourable for the four in which HF replaces a borate's OH, and 6 (47%) off on average for the rest. Against the NBS tables (Wagman et al., J. Phys. Chem. Ref. Data 11, Suppl. 2, 1982), ωB97M-V in SMD hydrates a lone HF 14 kJ/mol (43%) too weakly, and a water 4 kJ/mol (16%) too strongly, which by itself makes the side with HF too high.", "smiles": "F + [O]=[Ta]([OH])([OH])[NH][Ta](=[O])([OH])[OH] >> [NH2][Ta](=[O])([OH])[OH] + [O]=[Ta]([OH])([OH])[F]", "free_energy_at_25_C_kJ_per_mol": {"ωB97M-V": -81.1, "PBE0-D3(BJ)": -76.2, "r²SCAN-D4": -84.1, "LC-ωPBE-D3(BJ)": -83.7, "CCSD(T)": -72.9, "ωB97M-V in C-PCM": -76.5}, "energy_without_thermal_terms_by_ωB97M-V_kJ_per_mol": -71.8}, "other_saddles_or_held_points": {"about": "These are the structures' own B3LYP-D4 energies, with no thermal terms, above the reactants' complex. None is on the paths above.", "list": [{"between": ["intermediate 1", "a side reaction's product"], "is_a_saddle": true, "energy_kJ_per_mol": 24.2, "changing_bonds_ang": ["Ta–F 3.05", "F–H 1.05", "O–H 1.32"]}, {"between": ["an intermediate with the bond whole, and a new group other than water on the metal", "a side reaction's product"], "is_a_saddle": true, "energy_kJ_per_mol": 106.9, "changing_bonds_ang": ["Ta–O 3.33", "N–H 2.13", "O–H 1.05", "O–H 1.45"]}, {"between": ["the reactants' complex", "an intermediate with the bond whole, and a new group other than water on the metal"], "is_a_saddle": true, "energy_kJ_per_mol": 107.4, "changing_bonds_ang": ["Ta–F 2.76", "F–H 1.02", "O–H 1.39"]}, {"between": ["the products' complex", "a side reaction's product"], "is_a_saddle": true, "energy_kJ_per_mol": 144.7, "changing_bonds_ang": ["N–Ta 3.16"]}, {"between": ["the products' complex", "an intermediate with the bond whole, and a new group other than water on the metal"], "is_a_saddle": true, "energy_kJ_per_mol": 146.4, "changing_bonds_ang": ["N–Ta 3.33"]}]}, "starts_in_the_search": 11399, "series": ["MO(OH)₂–NHMO(OH)₂, in which what changes is the element M", "TaO(OH)₂–NHTaO(OH)₂ with each etchant"], "structures_ang": {"the separate cluster": ["O 1.448 -1.079 -2.802", "Ta 0.127 -0.381 -1.878", "O -1.469 -1.450 -2.061", "O -0.241 1.424 -2.452", "N 0.719 -0.368 0.050", "Ta -0.038 0.330 1.787", "O -1.573 1.060 1.346", "O -0.296 -1.123 3.030", "O 1.159 1.637 2.548", "H -1.533 -2.271 -2.574", "H 0.242 1.897 -3.149", "H 1.640 -0.805 0.201", "H -1.157 -1.457 3.326", "H 0.972 2.585 2.629"], "the reactants' complex": ["O -1.205 1.649 -2.964", "Ta -0.429 0.252 -1.854", "O 1.316 1.079 -1.750", "O -0.109 -1.000 -3.266", "N 0.547 -1.133 -0.313", "Ta 1.278 -0.444 1.611", "O 2.146 -1.713 2.450", "O 0.803 1.086 2.712", "O -0.686 -1.178 2.208", "F -2.460 0.263 1.358", "O 2.678 0.461 0.580", "O -2.060 -0.533 -1.170", "O -0.870 1.573 -0.103", "H -1.448 2.541 -2.676", "H -0.703 -1.720 -3.527", "H 1.367 -1.512 -0.801", "H 0.916 1.081 3.675", "H -2.391 -0.439 -0.248", "H -1.494 1.183 0.590", "H -0.904 -2.109 2.043", "H -0.092 -1.924 -0.195", "H -1.492 -0.596 1.886", "H 1.936 0.998 -0.991", "H 3.536 0.045 0.404", "H -0.179 2.089 0.341"], "saddle 1": ["O -1.692 -2.375 -0.450", "Ta -1.277 -0.776 0.552", "O -2.909 0.262 -0.791", "O -2.757 -0.692 1.808", "N -0.038 -0.033 -1.103", "Ta 2.180 0.318 -0.908", "O 2.498 0.893 -2.543", "O 3.919 0.673 -0.059", "O 1.353 1.866 0.137", "F 2.290 -0.654 1.864", "O 2.296 -1.629 -1.066", "O 0.051 -1.411 1.576", "O -0.878 1.289 1.157", "H -2.731 0.539 -1.705", "H -3.598 -0.225 1.700", "H -0.420 0.849 -1.459", "H 4.010 0.456 0.882", "H -3.452 0.965 -0.398", "H 1.923 -2.227 -0.401", "H -1.560 1.958 0.987", "H -0.133 -0.700 -1.876", "H 0.023 1.646 0.798", "H 1.326 -1.011 1.790", "H -2.396 -2.411 -1.116", "H 1.973 2.430 0.623"], "intermediate 1": ["O 2.104 1.124 -2.508", "Ta 1.144 1.367 -0.872", "O -0.038 1.785 1.004", "O -0.407 2.175 -1.672", "N 0.002 -0.518 -0.991", "Ta -1.177 -1.691 0.569", "O 0.446 -1.456 1.560", "O -1.954 0.081 1.137", "O -0.674 -3.363 -0.301", "F -2.586 -1.573 -0.827", "O -2.191 -2.620 1.962", "O 2.190 0.148 0.322", "O 2.127 2.912 -0.244", "H -0.848 1.183 1.112", "H -1.355 2.173 -1.477", "H 0.708 -1.204 -1.283", "H 0.477 1.692 1.822", "H 1.199 -0.898 1.225", "H 2.996 0.756 -2.606", "H -2.672 -2.142 2.654", "H -0.621 -0.424 -1.799", "H -1.146 -3.796 -1.027", "H 2.897 0.566 0.837", "H 2.173 3.324 0.631", "H -2.795 0.396 0.773"], "saddle 2": ["O 2.126 1.533 0.507", "Ta 0.671 1.248 -0.747", "O -0.707 0.340 -1.736", "O 1.453 -0.799 -0.572", "N -0.595 1.365 0.783", "Ta -1.629 -1.513 1.566", "O -3.097 -0.217 1.347", "O 0.396 -1.864 1.438", "O -1.595 -1.834 -0.412", "F -1.114 -0.633 3.262", "O -2.334 -3.007 2.178", "O 0.516 3.018 -1.488", "O 2.133 1.026 -2.512", "H -1.087 -0.511 -1.387", "H 1.066 -1.262 0.284", "H -1.610 1.366 0.685", "H 1.199 -1.375 -1.311", "H -4.015 -0.521 1.403", "H 2.656 1.803 -2.771", "H 0.910 -1.747 2.251", "H -0.326 1.702 1.707", "H -1.202 -2.656 -0.742", "H 0.867 3.357 -2.325", "H 2.748 0.273 -2.507", "H 2.571 0.909 1.099"], "the products' complex": ["O 3.216 0.171 -0.781", "Ta 1.352 -0.186 -1.200", "O 1.743 -1.124 -2.837", "O -0.504 0.263 -1.511", "N 1.545 1.821 -2.353", "Ta -2.067 -0.459 2.008", "O 1.060 1.242 0.502", "O -2.462 -0.714 0.092", "O -1.132 1.060 1.899", "F -1.935 -0.873 3.936", "O -3.956 -0.044 2.387", "O 1.009 -1.624 -0.024", "O -0.800 -2.015 1.844", "H 1.059 -1.445 -3.446", "H -1.231 -0.111 -0.951", "H 1.470 2.625 -1.723", "H -2.895 -1.512 -0.247", "H -0.464 -2.425 2.654", "H 1.792 1.303 1.136", "H -4.319 -0.121 3.281", "H 0.804 1.929 -3.051", "H 0.343 -1.811 0.704", "H 3.725 0.949 -0.516", "H 2.438 1.916 -2.845", "H 0.206 1.184 1.042"]}, "run_times": ["search by a learned potential (OrbMol-v2) plus a model of solvation (25 atoms): 661 s on 32 vCPUs (AMD EPYC).", "convergence of saddles, with the descents to their ends, by B3LYP-D4 in C-PCM water, in PySCF, 17 runs (25 atoms): 189 to 2,379 s each on 16 vCPUs (AMD EPYC, Intel Xeon).", "relaxation of the lowest candidates by B3LYP-D4 in C-PCM water, in PySCF, 7 runs (25 atoms): 189 to 667 s each on 16 vCPUs (AMD EPYC, Intel Xeon).", "search by a learned potential (OrbMol-v2) plus a model of solvation, 7 runs (9 to 25 atoms): 14 to 1,522 s each on 16 vCPUs (AMD EPYC).", "vibrations by B3LYP-D4 in C-PCM water, in PySCF, 8 runs (25 atoms): 635 to 895 s each on 32 vCPUs (AMD EPYC, Intel Xeon).", "def2-TZVPD single points in PySCF, in four functionals in SMD water, and in ωB97M-V also in C-PCM and a vacuum, 11 runs (25 atoms): 746 to 953 s each on 8 vCPUs (AMD EPYC, Intel Xeon).", "relaxation of the lowest candidates by B3LYP-D4 in C-PCM water, in PySCF (14 atoms): 260 s on 8 vCPUs (AMD EPYC).", "vibrations by B3LYP-D4 in C-PCM water, in PySCF (14 atoms): 252 s on 16 vCPUs (AMD EPYC).", "relaxation of the lowest candidates by B3LYP-D4 in C-PCM water, in PySCF, 9 runs (2 to 11 atoms): 12 to 118 s each on 4 vCPUs (AMD EPYC, Intel Xeon).", "vibrations by B3LYP-D4 in C-PCM water, in PySCF, 6 runs (2 to 11 atoms): 7 to 163 s each on 4 vCPUs (AMD EPYC, Intel Xeon).", "def2-TZVPD single points in PySCF, in four functionals in SMD water, and in ωB97M-V also in C-PCM and a vacuum, 7 runs (2 to 14 atoms): 11 to 483 s each on 4 vCPUs (AMD EPYC, Intel Xeon).", "search by a learned potential (OrbMol-v2) plus a model of solvation, 3 runs (2 to 9 atoms): 11 to 246 s each on 4 vCPUs (AMD EPYC)."]}